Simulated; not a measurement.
{"stack_from_the_bottom_up": "NiAl(110) | about 10 Å of melt-quenched Ti2ON | NiAl(110)", "subject": "The electrical resistance and the adhesion of a thin melt-quenched film between two conductors, as at the floor of a via in a chip's wiring.", "series": ["Conductors on both sides of about 10 Å of melt-quenched Ti2ON (what changes is the conductor)", "Liners between two crystals of NiAl(110) (what changes is the liner, which is one sheet, a film of about 1 nm, or a few such films)"], "method": {"structure": "Plane-wave PAW r²SCAN in our DFT code, at 0 K, with a smooth cutoff centred on 540 eV and no spin–orbit coupling. The slab has 244 atoms and 93 Å², with vacuum beyond it and a dipole correction. Its crystals share one plane lattice, at which each bulk was relaxed along the normal. Each lead's outer planes keep that bulk's spacing, and the upper ones move as one block. The rest was relaxed with 8 k-points in the plane and 0.2 eV of Gaussian smearing, with spin. The samples were first relaxed without spin.", "search": "The film's atoms were placed at random and heated to 4250 K between frozen leads, at a chosen density, on the learned potential PET-MAD-XS. It was cooled at once or within up to 7 ps (with every mass set to 40 u), and then briefly warmed to 700 K with the leads and its thickness free. Of 45 such quenches, PET-MAD picked the lowest that kept both leads whole and were nowhere much ordered, or else the least ordered. r²SCAN relaxed 3, which can order one further, and its lowest is given. So they're small samples of a very fast quench, chosen against order, and neither the film's lowest form nor a deposited film.", "resistance": "Landauer transmission at zero bias between two semi-infinite perfect crystals, from plane-wave PAW DFT in our DFT code, in r²SCAN, PBEsol and LDA, all on one structure. The junction's potential comes from a slab of 404 atoms, with about 15 Å or more of each crystal, k-points that span 38 Å or more, a Gaussian smearing of 0.1 eV and no search for lower electronic states. Each crystal's potential comes from a bulk run of its own. The plane waves fade out smoothly around 540 eV in r²SCAN, 510 eV in PBEsol and 540 eV in LDA. The conductance per area, G, is averaged over the electrons' energies at 300 K, with the atoms at rest, and is summed over 52 inequivalent k-points in r²SCAN, on a fixed mesh of 10×10. With G₁ and G₂ the perfect crystals' ballistic conductances, the specific resistance is 1/G − (1/G₁ + 1/G₂)/2, a formula that takes the arriving electrons' directions to be randomised. G is both spins' sum, as if they mixed freely in the crystals. 1 fΩ m² is 10⁻¹⁵ Ω m².", "adhesion": "The stack is parted at the weakest rigid cut that was found, which may run through the film, along one of its faces or just inside a lead. The rigid work of separation leaves each half's atoms as they were. The potentials ranked 87 partings, and r²SCAN their best 2. The relaxed work is the same cut's, and is lowered by any energy that the quenched film frees by rearranging, so that cut or another may relax to much less. The whole film is also parted rigidly from each lead, which strips off any of its light atoms that have bonded to that lead, and can leave one with no neighbour. Each half keeps the stack's plane lattice, and for the relaxed work was shaken and relaxed by r²SCAN, with no search for reconstructions. The energies are single points with 20 k-points and 0.15 eV of smearing, extrapolated to none, each with a search for lower electronic states, which tries other magnetic orders in r²SCAN only. PBEsol and RPBE use r²SCAN's structures, scaled evenly to their own mean volume of the two leads."}, "checks_and_errors": {"resistance": "This method missed its lab check. On sharp joins of 27 pairs of elemental metals, the main method differed from the resistances measured in cold, mostly sputtered multilayers by a factor of 1.8 on average, with 16 too high, and several off by over threefold. A magnet counted by a quarter of the sum of its two spins' resistances. Without the 4 pairs that mix most in those samples the mean factor was 1.6. Where two pairs' measurements differ by over 75%, it ordered them rightly 83% of the time. Through a layer of h-BN it was many orders of magnitude under the one measurement, whose transferred sheet may not have been in clean contact. We found no usable measurement for a conducting liner, a residue or a compound's join. As a second code, SIESTA with TBtrans repeated 88 of our smaller junctions in PBEsol, on the same structures and by the same formula. Of those, 53 had a liner or residue, and 81 were drawn at random. It gave no result on 2 more. It hadn't finished 2 more. Our DFT code's whole resistance differed from SIESTA's by a median 1.9%, and by at most 17%.", "adhesion": "Works of adhesion missed our lab check, on 12 similar pairs, nearly all with Cu. Clean cells at 0 K differed from the measurements, most of which were made hot, by 99% of their size on average (10 too high).", "our_tests_of_these_stacks": "In 12 stacks without a quenched film, longer leads with refined k-points moved the resistance by under 4%, but by 9% through graphene, and in eight denser k-points moved the work by under 1%. The other samples show how much the arrangement matters. No wider repeat or slower quench was tried.", "limits": "Each sample is one small periodic patch, whose atoms are at rest. Semilocal functionals can make an oxide or a nitride conduct too well."}, "layers_in_r²SCAN": {"lower NiAl": {"crystal": "CsCl type", "surface_cells": 8, "principal_strains_in_the_plane_percent": [0.0, 0.0], "strain_along_the_normal_percent": 0.0}, "Ti2ON": {"atoms": {"Ti": 42, "O": 21, "N": 21}, "atoms_per_nm2": 90.5, "range_of_their_heights_A": 9.11}, "upper NiAl": {"crystal": "CsCl type", "surface_cells": 8, "principal_strains_in_the_plane_percent": [0.0, 0.0], "strain_along_the_normal_percent": 0.0, "least_angle_between_its_closest_rows_and_those_of_the_crystal_below_deg": 0}}, "resistance": {"by_method": {"r²SCAN": {"specific_resistance_fOhm_m2": 4.36, "conductance_per_fOhm_m2": 0.1876, "perfect_crystal's_ballistic_conductance_per_fOhm_m2": 1.03, "percent_of_channels_reflected": 81.9, "specific_resistance_by_spin_fOhm_m2": {"up": 8.84, "down": 8.61}, "change_in_the_resistance_on_every_other_k_point_percent": -0.3}, "PBEsol": {"specific_resistance_fOhm_m2": 3.98, "conductance_per_fOhm_m2": 0.2027, "perfect_crystal's_ballistic_conductance_per_fOhm_m2": 1.05, "percent_of_channels_reflected": 80.6, "specific_resistance_by_spin_fOhm_m2": {"up": 7.96, "down": 7.96}, "change_in_the_resistance_on_every_other_k_point_percent": -0.1}, "LDA": {"specific_resistance_fOhm_m2": 3.95, "conductance_per_fOhm_m2": 0.2039, "perfect_crystal's_ballistic_conductance_per_fOhm_m2": 1.05, "percent_of_channels_reflected": 80.6, "specific_resistance_by_spin_fOhm_m2": {"up": 7.91, "down": 7.91}, "change_in_the_resistance_on_every_other_k_point_percent": 0.2}}, "range_across_methods_as_percent_of_their_mean": 10.0, "what_it_adds_to_a_via_of_10_by_10_nm_in_r²SCAN_ohm": 43.6, "spin": "r²SCAN's resistance is with spin, and with moments of up to 0.6 μB at or near the film. Without spin the same structure has 4.19 fΩ m² (4% less). PBEsol and LDA lost those moments, which may be an artefact of r²SCAN, so the value without spin is the one to compare across methods.", "r²SCAN_without_spin": {"specific_resistance_fOhm_m2": 4.19, "conductance_per_fOhm_m2": 0.194, "perfect_crystal's_ballistic_conductance_per_fOhm_m2": 1.03, "percent_of_channels_reflected": 81.2, "change_in_the_resistance_on_every_other_k_point_percent": 0.0}}, "adhesion": {"the weakest cut": {"rigid_work_of_separation_J_m2": {"r²SCAN": 2.87, "PBEsol": 3.07, "RPBE": 2.35}, "relaxed_work_of_separation_J_m2": {"r²SCAN": 2.24, "PBEsol": 2.45, "RPBE": 1.77}, "where": "The cut parts the whole film cleanly from the upper lead.", "work_functions_of_the_relaxed_faces_in_r²SCAN_eV": {"lower half": 3.99, "upper half": 4.85}}, "lower NiAl | Ti2ON": {"rigid_work_of_parting_the_whole_film_from_that_lead_J_m2": {"r²SCAN": 2.89, "PBEsol": 3.05, "RPBE": 2.35}}, "Ti2ON | upper NiAl": {"rigid_work_of_parting_the_whole_film_from_that_lead_J_m2": {"r²SCAN": 2.87, "PBEsol": 3.07, "RPBE": 2.35}}}, "other_samples": [{"r²SCAN_energy_over_the_given_form_J_m2": 0.348, "r²SCAN_specific_resistance_fOhm_m2": 5.0, "r²SCAN_rigid_work_of_separation_J_m2": 2.72, "r²SCAN_relaxed_work_of_separation_J_m2": 2.03, "notes": ["The film is disordered, apart from any layering.", "The cut parts the whole film cleanly from the lower lead.", "As the halves relaxed, 1 of the film's 84 atoms moved by over 0.5 Å, and the furthest went 0.9 Å."]}, {"r²SCAN_energy_over_the_given_form_J_m2": 0.708, "r²SCAN_specific_resistance_fOhm_m2": 5.06, "r²SCAN_rigid_work_of_separation_J_m2": 2.95, "r²SCAN_relaxed_work_of_separation_J_m2": 2.05, "notes": ["The film is disordered, apart from any layering.", "The cut parts the whole film cleanly from the upper lead.", "As the halves relaxed, 5 of the film's 84 atoms moved by over 0.5 Å, and the furthest went 1.8 Å."]}], "with_copper_for_comparison": {"Cu(111) | about 10 Å of melt-quenched Ti2ON | Cu(111)": {"specific_resistance_fOhm_m2": {"r²SCAN": 4.04, "PBEsol": 3.4, "LDA": 3.38}, "rigid_work_of_separation_J_m2": {"r²SCAN": 2.69, "PBEsol": 2.88, "RPBE": 2.09}, "notes": ["The cut parts the whole film cleanly from the lower lead.", "r²SCAN's resistance is with spin, and with moments of up to 0.7 μB at or near the film. Without spin the same structure has 3.58 fΩ m² (11% less). PBEsol and LDA lost those moments, which may be an artefact of r²SCAN, so the value without spin is the one to compare across methods."]}}, "bonds_and_charges_in_r²SCAN": {"Ti2ON": {"its_atoms": {"O": {"atoms": 21, "mean_bader_charge_e": -1.35, "mean_hirshfeld_moment_muB": 0.0}, "Ti": {"atoms": 42, "mean_bader_charge_e": 1.64, "mean_hirshfeld_moment_muB": 0.03}, "N": {"atoms": 21, "mean_bader_charge_e": -1.78, "mean_hirshfeld_moment_muB": 0.0}}, "their_neighbours": {"N-N": {"shortest_A": 2.47}, "N-O": {"shortest_A": 2.42}, "N-Al": {"shortest_A": 1.96, "within_2.3_A": {"for_each_atom": 0.1, "mean_A": 2.07}}, "N-Ti": {"shortest_A": 1.89, "within_2.59_A": {"for_each_atom": 5.0, "mean_A": 2.07}}, "N-Ni": {"shortest_A": 1.91, "within_2.41_A": {"for_each_atom": 0.1, "mean_A": 1.97}}, "O-N": {"shortest_A": 2.42}, "O-O": {"shortest_A": 2.38}, "O-Al": {"shortest_A": 1.81, "within_2.24_A": {"for_each_atom": 0.0, "mean_A": 1.81}}, "O-Ti": {"shortest_A": 1.9, "within_2.53_A": {"for_each_atom": 4.5, "mean_A": 2.08}}, "O-Ni": {"shortest_A": 2.1, "within_2.35_A": {"for_each_atom": 0.0, "mean_A": 2.1}}, "Ti-N": {"shortest_A": 1.89, "within_2.59_A": {"for_each_atom": 2.5, "mean_A": 2.07}}, "Ti-O": {"shortest_A": 1.9, "within_2.53_A": {"for_each_atom": 2.2, "mean_A": 2.08}}, "Ti-Al": {"shortest_A": 2.62, "within_3.19_A": {"for_each_atom": 0.7, "mean_A": 2.88}}, "Ti-Ti": {"shortest_A": 2.68, "within_3.48_A": {"for_each_atom": 8.5, "mean_A": 3.0}}, "Ti-Ni": {"shortest_A": 2.44, "within_3.3_A": {"for_each_atom": 0.7, "mean_A": 2.85}}}, "the_leads'_atoms_that_it_touches_beyond_that_range": {"Al": {"atoms": 16, "mean_bader_charge_e": 1.57, "mean_hirshfeld_moment_muB": 0.0}, "Ni": {"atoms": 16, "mean_bader_charge_e": -1.76, "mean_hirshfeld_moment_muB": 0.01}}}, "the leads' deeper relaxed planes": {"lower NiAl": {"Al": {"atoms": 16, "mean_bader_charge_e": 1.93, "mean_hirshfeld_moment_muB": 0.0}, "Ni": {"atoms": 16, "mean_bader_charge_e": -1.94, "mean_hirshfeld_moment_muB": 0.0}}, "upper NiAl": {"Ni": {"atoms": 16, "mean_bader_charge_e": -1.94, "mean_hirshfeld_moment_muB": 0.0}, "Al": {"atoms": 16, "mean_bader_charge_e": 1.93, "mean_hirshfeld_moment_muB": 0.0}}}, "net_bader_charge_e_per_nm2": {"lower NiAl": -1.7, "Ti2ON": 3.6, "upper NiAl": -1.9}}, "notes": ["The film is disordered, apart from any layering: in its most ordered slice of 16 heavy atoms, the strongest Bragg peak off the normal has 0.82 of a lattice's amplitude, against 0.73 for random places.", "Of its 21 O atoms, the lower lead bonds to 1 and the upper to none.", "Of its 21 N atoms, the lower lead bonds to 1 and the upper to 2.", "As the halves relaxed, 3 of the film's 84 atoms moved by over 0.5 Å, and the furthest went 1.0 Å.", "In PBEsol and LDA: some or all of the moments that the run started with faded.", "The largest moment between the leads is 0.6 μB in r²SCAN, 0.0 μB in PBEsol and 0.0 μB in LDA.", "r²SCAN found moments of up to 0.6 μB in the stack, 1.3 μB in the lower half and 1.1 μB in the rigid lower half, counting the slab's far faces.", "RPBE found moments of up to 0.3 μB in the stack, 1.0 μB in the lower half and 0.9 μB in the rigid lower half, counting the slab's far faces.", "PBEsol found moments of up to 0.8 μB in the lower half and 0.6 μB in the rigid lower half, counting the slab's far faces."], "structure": {"about": "The relaxed slab. Its first 32 atoms and its next 32 are perfect crystal, which the lower and the upper lead continue.", "cell_A": [[9.9204, 0.0, 0.0], [3.3068, 9.353, 0.0], [0.0, 0.0, 42.0]], "atoms_A": [["Al", 9.094, 4.676, 8.525], ["Al", 2.48, 7.015, 8.525], ["Al", 2.48, 0.0, 8.525], ["Al", 5.787, 2.338, 8.525], ["Al", 0.827, 2.338, 8.525], ["Al", 4.133, 4.676, 8.525], ["Al", 7.44, 7.015, 8.525], ["Al", 7.44, 0.0, 8.525], ["Ni", 6.614, 4.676, 8.525], ["Ni", 9.92, 7.015, 8.525], ["Ni", 0.0, 0.0, 8.525], ["Ni", 3.307, 2.338, 8.525], ["Ni", 8.267, 2.338, 8.525], ["Ni", 1.653, 4.676, 8.525], ["Ni", 4.96, 7.015, 8.525], ["Ni", 4.96, 0.0, 8.525], ["Al", 7.44, 3.507, 6.5], ["Al", 10.747, 5.846, 6.5], ["Al", 4.133, 8.184, 6.5], ["Al", 4.133, 1.169, 6.5], ["Al", 9.094, 1.169, 6.5], ["Al", 2.48, 3.507, 6.5], ["Al", 5.787, 5.846, 6.5], ["Al", 9.094, 8.184, 6.5], ["Ni", 4.96, 3.507, 6.5], ["Ni", 8.267, 5.846, 6.5], ["Ni", 11.574, 8.184, 6.5], ["Ni", 1.653, 1.169, 6.5], ["Ni", 6.614, 1.169, 6.5], ["Ni", 9.92, 3.507, 6.5], ["Ni", 3.307, 5.846, 6.5], ["Ni", 6.614, 8.184, 6.5], ["Ni", 7.253, 7.948, 32.712], ["Ni", 3.946, 5.61, 32.712], ["Ni", 10.56, 3.272, 32.712], ["Ni", 7.253, 0.934, 32.712], ["Ni", 2.293, 0.934, 32.712], ["Ni", 12.213, 7.948, 32.712], ["Ni", 8.906, 5.61, 32.712], ["Ni", 5.6, 3.272, 32.712], ["Al", 4.773, 7.948, 32.712], ["Al", 11.387, 5.61, 32.712], ["Al", 8.08, 3.272, 32.712], ["Al", 4.773, 0.934, 32.712], ["Al", 9.733, 0.934, 32.712], ["Al", 9.733, 7.948, 32.712], ["Al", 6.426, 5.61, 32.712], ["Al", 3.12, 3.272, 32.712], ["Ni", 5.6, 6.779, 34.737], ["Ni", 2.293, 4.441, 34.737], ["Ni", 8.906, 2.103, 34.737], ["Ni", 8.906, 9.118, 34.737], ["Ni", 3.946, 9.118, 34.737], ["Ni", 10.56, 6.779, 34.737], ["Ni", 7.253, 4.441, 34.737], ["Ni", 3.946, 2.103, 34.737], ["Al", 3.12, 6.779, 34.737], ["Al", 9.733, 4.441, 34.737], ["Al", 6.426, 2.103, 34.737], ["Al", 6.426, 9.118, 34.737], ["Al", 11.387, 9.118, 34.737], ["Al", 8.08, 6.779, 34.737], ["Al", 4.773, 4.441, 34.737], ["Al", 1.466, 2.103, 34.737], ["Al", 4.026, 8.264, 14.622], ["Al", 4.114, 1.205, 14.534], ["Al", 7.463, 3.441, 14.589], ["Al", 10.803, 5.869, 14.589], ["Al", 5.799, 5.835, 14.57], ["Al", 9.117, 8.15, 14.62], ["Al", 9.119, 1.24, 14.663], ["Al", 2.547, 3.433, 14.487], ["Ni", 11.51, 8.287, 14.498], ["Ni", 1.673, 1.198, 14.752], ["Ni", 4.942, 3.525, 14.6], ["Ni", 8.408, 5.696, 14.489], ["Ni", 3.318, 5.865, 14.53], ["Ni", 6.406, 8.225, 14.754], ["Ni", 6.634, 1.115, 14.594], ["Ni", 10.071, 3.523, 14.541], ["Al", 12.369, 7.033, 12.553], ["Al", 2.452, -0.001, 12.642], ["Al", 5.8, 2.32, 12.596], ["Al", 9.13, 4.642, 12.522], ["Al", 4.152, 4.678, 12.55], ["Al", 7.4, 7.013, 12.648], ["Al", 7.406, 0.031, 12.53], ["Al", 0.862, 2.302, 12.569], ["Ni", 9.859, 6.999, 12.594], ["Ni", 9.859, 0.011, 12.566], ["Ni", 3.34, 2.33, 12.501], ["Ni", 6.624, 4.639, 12.585], ["Ni", 1.685, 4.687, 12.528], ["Ni", 4.919, 7.036, 12.585], ["Ni", 8.257, 9.326, 12.634], ["Ni", 8.304, 2.33, 12.558], ["Al", 10.733, 5.851, 10.539], ["Al", 4.119, 8.184, 10.552], ["Al", 4.138, 1.142, 10.547], ["Al", 7.449, 3.508, 10.545], ["Al", 2.486, 3.497, 10.524], ["Al", 5.782, 5.845, 10.561], ["Al", 9.07, 8.184, 10.56], ["Al", 9.097, 1.168, 10.53], ["Ni", 8.253, 5.86, 10.546], ["Ni", 11.548, 8.186, 10.526], ["Ni", 1.659, 1.147, 10.555], ["Ni", 4.979, 3.495, 10.543], ["Ni", 9.933, 3.495, 10.531], ["Ni", 3.29, 5.841, 10.539], ["Ni", 6.59, 8.173, 10.582], ["Ni", 6.61, 1.175, 10.518], ["Ni", 8.949, 2.082, 26.6], ["Ni", 8.994, 9.214, 26.654], ["Ni", 5.664, 6.737, 26.665], ["Ni", 2.121, 4.415, 26.394], ["Ni", 7.247, 4.443, 26.734], ["Ni", 3.968, 2.104, 26.675], ["Ni", 3.961, 9.078, 26.563], ["Ni", 10.65, 6.874, 26.737], ["Al", 6.372, 2.214, 26.752], ["Al", 6.569, 9.066, 26.508], ["Al", 3.136, 6.794, 26.593], ["Al", 9.693, 4.35, 26.678], ["Al", 4.647, 4.456, 26.782], ["Al", 1.515, 2.049, 26.586], ["Al", 11.405, 9.171, 26.733], ["Al", 8.226, 6.737, 26.561], ["Ni", 7.254, 0.962, 28.701], ["Ni", 7.27, 7.962, 28.596], ["Ni", 3.974, 5.682, 28.692], ["Ni", 10.577, 3.253, 28.658], ["Ni", 5.576, 3.311, 28.742], ["Ni", 2.324, 0.919, 28.608], ["Ni", 12.246, 7.942, 28.689], ["Ni", 8.928, 5.635, 28.638], ["Al", 4.776, 0.948, 28.685], ["Al", 4.802, 7.969, 28.632], ["Al", 11.419, 5.584, 28.628], ["Al", 8.1, 3.275, 28.684], ["Al", 3.083, 3.293, 28.635], ["Al", 9.764, 0.929, 28.651], ["Al", 9.742, 7.979, 28.689], ["Al", 6.452, 5.628, 28.69], ["Ni", 8.913, 9.126, 30.713], ["Ni", 5.605, 6.799, 30.71], ["Ni", 2.285, 4.439, 30.683], ["Ni", 8.913, 2.091, 30.683], ["Ni", 3.958, 2.124, 30.697], ["Ni", 3.952, 9.108, 30.683], ["Ni", 10.557, 6.767, 30.685], ["Ni", 7.245, 4.448, 30.707], ["Al", 6.438, 9.124, 30.667], ["Al", 3.119, 6.782, 30.707], ["Al", 9.732, 4.437, 30.682], ["Al", 6.433, 2.11, 30.713], ["Al", 1.478, 2.091, 30.679], ["Al", 11.395, 9.114, 30.699], ["Al", 8.084, 6.79, 30.676], ["Al", 4.761, 4.466, 30.711], ["O", 2.214, 4.402, 20.072], ["Ti", 10.948, 5.999, 19.054], ["Ti", 8.851, 0.692, 21.844], ["O", 3.611, 5.146, 22.156], ["O", 1.936, 1.416, 23.957], ["Ti", 8.644, 7.447, 19.886], ["O", 5.477, 0.262, 19.728], ["N", 10.616, 4.55, 17.868], ["Ti", 12.04, 8.244, 24.322], ["Ti", 1.409, 2.967, 18.833], ["N", 8.551, 6.468, 24.476], ["N", 10.019, 6.133, 20.823], ["O", 3.95, 2.687, 19.399], ["Ti", 3.648, 2.324, 17.17], ["N", 4.909, 5.568, 25.185], ["N", 7.47, 3.307, 18.296], ["Ti", 0.7, 0.554, 17.14], ["O", 10.157, 1.637, 20.704], ["Ti", 8.945, 8.365, 24.319], ["O", 7.249, 8.26, 18.483], ["N", 7.076, 6.54, 20.828], ["N", 5.954, 2.069, 23.334], ["O", 3.89, 3.342, 23.68], ["Ti", 2.283, 4.809, 16.721], ["Ti", 6.614, 6.482, 24.336], ["O", 9.857, 4.597, 23.11], ["Ti", 11.37, 5.013, 21.859], ["Ti", 3.583, 3.146, 21.479], ["O", 5.258, 7.172, 22.937], ["O", 8.398, 4.106, 20.853], ["Ti", 5.869, 7.258, 19.33], ["O", 10.65, 9.247, 23.247], ["Ti", 8.767, 9.187, 17.573], ["O", 8.755, 2.294, 23.187], ["Ti", 9.206, 3.819, 16.838], ["Ti", 10.792, 9.262, 19.499], ["N", 5.627, 1.811, 17.28], ["N", 2.754, 6.324, 17.901], ["Ti", 10.407, 5.874, 24.489], ["Ti", 10.511, 2.961, 24.004], ["O", 2.281, 1.289, 18.17], ["Ti", 11.397, 7.759, 16.881], ["Ti", 7.203, 3.109, 22.122], ["Ti", 3.939, 4.784, 18.944], ["N", 12.082, 8.327, 20.757], ["Ti", 3.308, 5.131, 24.175], ["Ti", 5.575, 5.602, 21.729], ["Ti", 7.771, 1.484, 17.263], ["Ti", 6.067, 3.922, 16.947], ["Ti", 4.961, 8.876, 24.28], ["N", 9.701, 2.162, 17.903], ["Ti", 10.643, 7.61, 21.991], ["Ti", 5.796, 0.727, 21.9], ["Ti", 4.031, 1.383, 24.059], ["O", 4.722, 8.25, 17.996], ["Ti", 8.446, 5.748, 22.187], ["N", 7.326, 1.571, 20.767], ["Ti", 7.582, 1.514, 24.54], ["O", 8.71, 8.059, 22.067], ["Ti", 1.695, 1.101, 21.932], ["O", 1.719, 3.091, 22.238], ["N", 6.815, 4.796, 23.169], ["Ti", 7.095, 4.856, 19.458], ["Ti", 3.169, 7.834, 19.1], ["Ti", 5.728, 3.699, 24.408], ["N", 3.526, 9.079, 22.98], ["Ti", 7.284, 6.565, 16.911], ["N", 9.928, 7.58, 18.288], ["Ti", 4.476, 6.687, 16.825], ["O", 8.043, 8.186, 16.076], ["Ti", 8.741, 2.531, 19.694], ["Ti", 3.388, 7.291, 21.958], ["O", 5.712, 3.926, 20.681], ["N", 6.947, 8.654, 24.226], ["N", 7.696, 4.917, 16.084], ["Ti", 3.498, 0.699, 19.688], ["N", 3.776, 1.067, 21.837], ["O", 4.276, 6.51, 20.254], ["N", 12.172, 9.191, 17.957], ["N", 5.757, 5.653, 18.076], ["O", 5.422, 8.885, 20.599], ["N", 11.885, 6.546, 23.24], ["Ti", 6.749, 8.33, 22.08], ["Ti", 5.943, 2.289, 19.337]]}, "run_times": ["r²SCAN relaxation of a bulk crystal, in our DFT code (2 atoms): 10 s on 8 vCPUs (AMD EPYC).", "r²SCAN relaxation of the bulk crystals on their common plane lattice, in our DFT code (2 atoms): 24 s on 16 vCPUs (Intel Xeon).", "melting and quenching of the film with the learned potentials PET-MAD-XS and PET-MAD (244 atoms): 2,264 s on 16 vCPUs (Intel Xeon).", "r²SCAN relaxation of the stack, in our DFT code, 3 runs (244 atoms): 813 to 6,681 s each on 32 vCPUs (AMD EPYC, Intel Xeon).", "r²SCAN single point, in our DFT code, 17 runs (164 to 244 atoms): 233 to 794 s each on one H100.", "r²SCAN relaxation of the stack, in our DFT code, 2 runs (244 atoms): 79 to 94 s each on one H100.", "search for the weakest rigid cut with the learned potentials PET-MAD-XS and PET-MAD, 3 runs (244 atoms): 226 to 247 s each on 16 vCPUs (AMD EPYC).", "r²SCAN single point, in our DFT code, 9 runs (64 to 80 atoms): 965 to 2,617 s each on 16 vCPUs (AMD EPYC, Intel Xeon).", "r²SCAN relaxation of one of the parted halves, in our DFT code, 6 runs (164 atoms): 27 to 96 s each on one H100.", "PBEsol relaxation of a bulk crystal, in our DFT code (2 atoms): 11 s on 8 vCPUs (AMD EPYC).", "PBEsol single point, in our DFT code, 4 runs (164 to 244 atoms): 63 to 89 s each on one H100.", "RPBE relaxation of a bulk crystal, in our DFT code (2 atoms): 12 s on 8 vCPUs (AMD EPYC).", "RPBE single point, in our DFT code, 4 runs (164 to 244 atoms): 64 to 97 s each on one H100.", "r²SCAN relaxation of one of the parted halves, in our DFT code, 3 runs (80 atoms): 293 to 446 s each on 16 vCPUs (Intel Xeon).", "PBEsol single point, in our DFT code, 3 runs (80 atoms): 687 to 872 s each on 16 vCPUs (Intel Xeon, Intel Xeon Platinum 8488C).", "RPBE single point, in our DFT code, 3 runs (80 atoms): 741 to 1,014 s each on 16 vCPUs (AMD EPYC, Intel Xeon, Intel Xeon 6975P-C).", "r²SCAN transmission in our DFT code, 4 runs (404 atoms): 248 to 798 s each on one H100.", "PBEsol transmission in our DFT code (404 atoms): 373 s on one H100.", "LDA transmission in our DFT code (404 atoms): 548 s on one H100."]}